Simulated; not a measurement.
{"formula": "FeV2O4", "space_group": "Fd-3m", "property": "the elastic constants, and the bulk, shear and Young's moduli", "method": {"name": "small strains, starting from the crystal as relaxed in revPBE", "program": "our DFT code", "run_in": "revPBE", "as_run": ["Our DFT code strained the relaxed crystal, in revPBE."], "in_general": "The cell is strained slightly along each independent direction, its atoms are relaxed, and the elastic constants are read from the stresses, in the ground state's own method and magnetic order. The moduli are Hill's means for a dense polycrystal at 0 K. They say how a perfect crystal gives at first, and nothing of when it yields or breaks. Our DFT code, VASP or ABINIT gives the forces and stresses, and our own scripts fit the constants to them. Outside our DFT code they also relax the atoms, and they correct VASP's stress for its cutoff.", "caveats": ["The ground state's runs didn't search the filling of the open d or f shell, so a state of lower energy, perhaps with a gap, may have been missed."]}, "notes": ["Our DFT code strained the relaxed crystal, in revPBE."], "values": {"bulk_modulus_in_GPa": 172, "shear_modulus_in_GPa": 40, "Young's_modulus_in_GPa": 111}, "structure": {"origin_choice": 2, "cell": {"a": 8.473}, "sites": [["Fe", "8a", 0.125, 0.125, 0.125], ["V", "16d", 0.5, 0.5, 0.5], ["O", "32e", 0.2589, 0.2589, 0.2589]], "relaxed_in": "revPBE", "starting_structure": "a measured one from the Crystallography Open Database"}, "notes_on_the_results": {"notes": ["Elastic constants in GPa (atoms relaxed under strains of about 2%): C₁₁ = 211, C₁₂ = 153, C₄₄ = 49.3.", "A polycrystal, by Hill's mean: bulk modulus 172 GPa, shear modulus 40.0 GPa, Young's modulus 111 GPa, Poisson's ratio 0.39."]}, "run_times": {"this_calculation": ["Our DFT code, revPBE relaxation in a fixed cell for the elastic constants, 3 runs (14 atoms, 12×12×12 k-mesh, spin-polarised): from 48 s (3 steps) to 3.5 min (6 steps) on 16 vCPUs (AMD EPYC), summing to 7.1 min."]}}